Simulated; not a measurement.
{"formula": "Y4Sb3Te", "space_group": "Pmmm", "property": "electric field gradients and quadrupole couplings", "method": {"name": "r²SCAN+rVV10", "program": "dft", "known_error": "In our tests on 74 crystals, 83 quadrupole couplings of various elements lay typically 10% from the measured ones, and within 25% four times in five, though small ones can be far off."}, "notes": ["The gradients are for atoms at rest. Vzz is the tensor's principal value of largest size. A coupling is the size of eQVzz/h, for the isotope's tabulated quadrupole moment Q (Stone, IAEA, INDC(NDS)-0833, 2021). A site's number counts its element's sites in the structure's order.", "Spin–orbit coupling is left out, which can move the gradients at and beside Sb and Te. In our tests it moved some heavy elements' by next to nothing, and Bi's in Bi₂Se₃ by over half."], "caution": "Some of these results are doubtful; see the notes after them.", "values": {"sites": {"Y1": {"Vzz_1e21_V_per_m2": 0.11, "asymmetry": 0.54}, "Y2": {"Vzz_1e21_V_per_m2": 4.57, "asymmetry": 0.03}, "Y3": {"Vzz_1e21_V_per_m2": -2.16, "asymmetry": 0.16}, "Sb1": {"Vzz_1e21_V_per_m2": 1.63, "asymmetry": 0.78, "Vzz_axis": "along b (towards a neighbouring Y)", "isotope": "121Sb", "quadrupole_coupling_size_MHz": 21.4, "highest_NQR_line_MHz": 5.87}, "Sb2": {"Vzz_1e21_V_per_m2": 1.05, "asymmetry": 0.05, "Vzz_axis": "along b (towards a neighbouring Y)", "isotope": "121Sb", "quadrupole_coupling_size_MHz": 13.8, "highest_NQR_line_MHz": 4.14}, "Te": {"Vzz_1e21_V_per_m2": -2.52, "asymmetry": 0.55}}}, "structure": {"cell": {"a": 4.365, "b": 6.171, "c": 8.731}, "sites": [["Y", "1a", 0, 0, 0], ["Y", "1c", 0, 0, 0.5], ["Y", "2t", 0.5, 0.5, 0.2419], ["Sb", "1e", 0, 0.5, 0], ["Sb", "2s", 0.5, 0, 0.2518], ["Te", "1g", 0, 0.5, 0.5]], "relaxed_in": "r²SCAN+rVV10", "starting_structure": "a calculated one from the Alexandria database"}, "ground_state": {"method": "r²SCAN+rVV10", "program": "dft", "energy_above_hull_meV_per_atom": 2, "magnetic_order": "none"}, "notes_on_the_results": {"notes": ["At Sb1, a coarser mesh of k-points changes the gradient by 5%.", "By Löwdin's projections, Sb1's p orbital along the axis of Vzz holds 1.33 electrons, and the two across it 1.34 each on average; Sb2's p orbital along the axis of Vzz holds 1.34 electrons, and the two across it 1.35 each on average. These counts move charge from anions to cations, so they compare only between sites with like neighbours, and to about 0.03 electron. In our tests an imbalance of under 0.2 electron followed the gradient poorly.", "At Y1, Y2, Y3 and Te, a coarser mesh of k-points may change the gradient by up to a quarter, or by 0.04 × 10²¹ V/m² where it is small."]}, "run_times": {"this_property": ["r²SCAN+rVV10 single point with electric field gradients, 2 runs (8 atoms): 14 s (864 k-points) and 20 s (1,680 k-points) on 16 vCPUs (AMD EPYC).", "r²SCAN+rVV10 single point (8 atoms, 360 k-points): 31 s on 4 vCPUs (AMD EPYC).", "Together these used 11 vCPU-minutes."]}}